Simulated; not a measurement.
{"formula": "BiCu3S3", "space_group": "P2_12_12_1", "property": "relaxed structure and ground state", "method": {"name": "B3LYP", "program": "dft", "in_general": "The crystal is relaxed with density functional theory in a plane-wave PAW code, using B3LYP, a hybrid functional that was fitted to molecules, with a fifth of exact exchange, with spin. DFT starts from a learned potential's guess (PET-MAD or PET-OMat) where that lies near the starting structure, and from the starting structure too where the guess goes far. A few collinear magnetic orders are tried wherever a moment survives, and the relaxation keeps the starting symmetry unless such an order lowers it. All this is at 0 K, for perfectly ordered crystals, without zero-point energy, spin–orbit coupling, a Hubbard U or long-range dispersion forces. Here r²SCAN relaxes each crystal first and searches its magnetic orders. B3LYP then relaxes it again on a coarser k-mesh, and its energy is corrected to the usual mesh by the change that r²SCAN shows between the two. In HSE06, where we tested it, that leaves an error of about 2 meV per atom in an insulator, and up to 20 in a metal. Where both functionals give a crystal no moments and a gap of over 0.15 eV, and r²SCAN shows that the coarser mesh displaces its structure, that is corrected in the same way.", "caveats": ["Spin–orbit coupling, which is left out, may narrow this gap. In our tests on 266 insulators with bismuth, pooled over methods from PBE and r²SCAN to hybrids and G₀W₀, it took 0.45 eV off the gap in the median, and up to 1.7."]}, "structure": {"cell": {"a": 6.954, "b": 8.486, "c": 10.417}, "sites": [["Bi", "4a", 0.1346, 0.2259, 0.2685], ["Cu", "4a", 0.0184, 0.5692, 0.5438], ["Cu", "4a", 0.0918, 0.1816, 0.5957], ["Cu", "4a", 0.1605, 0.3512, 0.9026], ["S", "4a", 0.0675, 0.8036, 0.4308], ["S", "4a", 0.0842, 0.8384, 0.0531], ["S", "4a", 0.103, 0.5541, 0.7602]], "relaxed_in": "B3LYP", "starting_structure": "a measured one from the Crystallography Open Database", "before_relaxation": {"space_group": "P2_12_12_1", "cell": {"a": 6.716, "b": 7.723, "c": 10.395}, "sites": [["Bi", "4a", 0.1286, 0.1972, 0.256], ["Cu", "4a", 0.0263, 0.5573, 0.5356], ["Cu", "4a", 0.0784, 0.1904, 0.6047], ["Cu", "4a", 0.1376, 0.3518, 0.9017], ["S", "4a", 0.0862, 0.8214, 0.4305], ["S", "4a", 0.0922, 0.8177, 0.0633], ["S", "4a", 0.1092, 0.5542, 0.7462]]}}, "values": {"volume_Å3_per_atom": 21.95, "density_g_per_cm3": 5.36, "formation_energy_eV_per_atom": -0.351, "band_gap_eV": 2.25, "least_direct_gap_eV": 2.32, "magnetic_order": "none"}, "measured": ["Measured at an unlisted temperature: a = 6.716 Å, b = 7.723 Å and c = 10.395 Å (Kocman and Nuffield, Acta Crystallographica B, 1973; COD 9007578). The relaxed volume is 14.0% larger. In the measured cell, the relaxed fractional coordinates put every atom within 0.26 Å of its measured place."], "notes_on_the_results": {"notes": ["Relaxed BiCu₃S₃: space group P2_12_12_1, 28 atoms in the primitive cell, 21.95 Å³ per atom, 5.36 g/cm³", "Neighbours: Bi has 3 S (1 at 2.58, 1 at 2.59 and 1 at 2.61 Å) [BiS₃ trigonal pyramid]. Cu1 and Cu3 have 3 S at 2.31 to 2.38 Å and 2 Cu at 2.75 to 2.76 Å [CuS₃ trigonal plane]. Cu2 has 3 S (1 at 2.29, 1 at 2.30 and 1 at 2.38 Å) [CuS₃ trigonal plane]. S1 and S2 have 3 Cu at 2.30 to 2.38 Å and 1 Bi at 2.58 to 2.59 Å. S3 has 3 Cu (1 at 2.29, 1 at 2.31 and 1 at 2.33 Å) and 1 Bi at 2.61 Å. The shortest Bi–Cu distance is 3.44 Å.", "DFT ends in this structure from the starting structure.", "Formation energy: −0.351 eV per atom, from rhombohedral Bi (space group R-3m), fcc Cu (space group Fm-3m) and orthorhombic S₈ (space group Fddd).", "Magnetism: no moments. No lower state with moments came from a search in r²SCAN, or from a start with high spins in B3LYP.", "r²SCAN had relaxed the crystal to 19.23 Å³ per atom.", "Band gap (B3LYP): 2.25 eV, indirect, from Γ to a point near k = (0.17, 0, 0.21). At their nearest, the two edges' k-points lie 0.20 Å⁻¹ apart. The least direct gap is 2.32 eV, at a point near k = (0.13, 0, 0). Spin–orbit coupling, which is left out, may narrow this gap. In our tests on 266 insulators with bismuth, pooled over methods from PBE and r²SCAN to hybrids and G₀W₀, it took 0.45 eV off the gap in the median, and up to 1.7. On this structure r²SCAN's gap is 1.09 eV, and its least direct gap is 1.16 eV. Here k is in the reciprocal axes of the conventional cell."]}, "run_times": {"this_calculation": ["The learned potential PET-MAD, first guess at the structure, which DFT may not use (28 atoms): 15 s on 4 vCPUs (Intel Xeon).", "r²SCAN single point, 3 runs (28 atoms): from 16 s (16 k-points) to 72 s (24 k-points, spin-polarised) on 4 vCPUs (AMD EPYC), summing to 2.6 min.", "r²SCAN single point, 5 runs (28 atoms): from 25 s (96 k-points) to 61 s (72 k-points) on 16 vCPUs, summing to 3.7 min.", "r²SCAN relaxation, 3 runs (28 atoms): from 19 s (24 k-points, 5 steps) to 91 s (36 k-points, 8 steps) on 16 vCPUs, summing to 2.9 min.", "B3LYP single point (28 atoms, 18 k-points): 95 s on 16 vCPUs (AMD EPYC).", "B3LYP single point (28 atoms, 18 k-points, spin-polarised): 2.2 min on 32 vCPUs (Intel Xeon).", "B3LYP single point (28 atoms, 18 k-points): 4.0 min on 16 vCPUs (AMD EPYC).", "B3LYP single point (28 atoms, 18 k-points, spin-polarised): 5.6 min on 32 vCPUs (Intel Xeon).", "PBEsol+U single point (28 atoms, 8 k-points, spin-polarised): 17 s on 4 vCPUs (AMD EPYC).", "B3LYP relaxation (28 atoms, 18 k-points, 8 steps): 5.3 min on 16 vCPUs (Intel Xeon).", "B3LYP relaxation (28 atoms, 16 k-points, 2 steps): 48 s on 32 vCPUs (AMD EPYC).", "r²SCAN single point with band energies, 4 runs (28 atoms, 24 k-points): from 12 s to 30 s (both of those: bands at 10 k-points) on 16 vCPUs, summing to 93 s.", "B3LYP single point with band energies (28 atoms, 36 k-points, bands at 3 k-points): 3.8 min on 32 vCPUs (Intel Xeon).", "Together these used 12 vCPU-hours."]}}